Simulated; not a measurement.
{"formula": "Sc8C4N", "space_group": "R-3m", "property": "optical response and colour of a metal", "method": {"name": "r²SCAN", "program": "dft", "known_error": "In our tests on 21 metals, its reflectance near 633 nm missed the measured one by 4 percentage points in the median, but by 19 to 28 in copper, TiN and AuAl₂, and in an earlier test by 38 in VN."}, "notes": ["The spectrum is that of independent particles, without local fields or spin–orbit coupling. The free electrons' damping isn't calculated, but taken as 0.1 eV. The transitions between bands are smeared by 0.1 eV, and their lifetimes, which would smooth peaks and dips, are left out.", "A reflectance is a flat surface's at normal incidence, and the colour is that of its mirror reflection in daylight. They and ε are means over polarisations. The film is free-standing and has that mean ε, and the sunlight is AM1.5G. The sphere is far smaller than the wavelength, and a value for a range is a mean over photon energy. The dip is the lowest clear local minimum from 390 to 750 nm, and its place is only rough.", "These are the figures of the magnetic order that is given, and can change much with that order. The plasma energy and colour can be far off if the moments are false.", "The remaining notes are on the crystal's structure and ground state.", "r²SCAN can give a metal moments that are too large, or that the real one lacks, and can choose the wrong order."], "caution": "Some of these results are doubtful; see the notes after them.", "values": {"unscreened_plasma_energy_of_free_electrons_eV": null, "polarisation_of_plasmon_and_onset": "none, as they are those of the mean ε", "lowest_plasmon_eV": null, "interband_onset_eV": null, "reflectance_percent": {"450 nm": 33, "550 nm": 42, "633 nm": 40, "650 nm": 39}, "permittivity_at_633_nm": {"ε1": 8.4, "ε2": 12}, "dip_in_reflectance": {"wavelength_nm": 690, "reflectance_percent": 38}, "interband_ε2": {"0.5 eV": 10, "0.75 eV": 13, "1 eV": 14, "1.25 eV": 13, "1.5 eV": 12, "2 eV": 13, "3 eV": 8.4, "5 eV": 7.4}, "colour_CIELAB": {"L*": 70, "a*": -3, "b*": 8, "C*": 9}, "sunlight_absorbed_by_an_opaque_piece_percent": 60, "daylight_through_a_10_nm_film_percent": 35, "width_of_hyperbolic_range_eV": 0.0, "absorption_of_a_small_sphere_in_water_um2_per_um3": {"400 to 700 nm": 16, "700 to 1350 nm": 5.5}, "mean_interband_ε2_from_800_to_2500_nm": 13}, "structure": {"cell": {"a": 6.624, "c": 16.251}, "sites": [["Sc", "6c", 0, 0, 0.2607], ["Sc", "18h", 0.1608, 0.8392, 0.589], ["C", "3a", 0, 0, 0], ["C", "9e", 0.5, 0, 0], ["N", "3b", 0, 0, 0.5]], "relaxed_in": "r²SCAN", "starting_structure": "a calculated one from the Alexandria database"}, "ground_state": {"method": "r²SCAN", "program": "dft", "energy_above_hull_meV_per_atom": 36, "magnetic_order": "ferromagnetic"}, "notes_on_the_results": {"notes": ["In this method it is a semimetal, whose few free carriers depend on how the Fermi level is smeared. Their plasma energy comes out about 1.1 eV (1.2 across c and 1.0 along c), which is too rough to count as a value, and the plasmon gets none either.", "Up to 8 eV, the mean ε₂ of the transitions between bands has a local peak of 15 at 1.1 eV. It is already over 1 at 0.3 eV, the lowest energy that is looked at, so no onset is given.", "At 633 nm, depending on the polarisation, it reflects 38% across c and 43% along c, a contrast of 4 points by the unrounded values.", "The absorption of a small sphere of it in water has no strong, clear peak between 0.5 and 5 eV, but rises to 51 μm² per μm³ by 5 eV. The sphere's plasmon needs ε₁ near −3.5 and a small ε₂.", "From 6.21 eV to 6.42 eV, ε₁ is negative for one polarisation and positive for another. But to count as hyperbolic it has to be larger in size than ε₂ in both, and no such range is 0.05 eV wide. Within that stretch it comes nearest at 6.29 eV, where ε is 0.75 + 7.0i across c and −0.83 + 8.1i along c."]}, "run_times": {"this_property": ["r²SCAN single point with independent-particle optics (13 atoms, 432 k-points, 103 empty bands, spin-polarised): 14 min on 16 vCPUs (AMD EPYC)."]}}